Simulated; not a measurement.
{"formula": "Ba4IrAg2", "space_group": "C2/m", "property": "Bader charges", "method": {"name": "r²SCAN, with Bader's analysis of the density", "program": "our DFT code", "known_error": "In our tests on over 100 crystals, our DFT code's and VASP's mean charges of an element differed by 0.01 e in the median, and by about 0.3 e at most, in perchlorates, where our DFT code's match a calculation with all the electrons."}, "notes": ["Sites are numbered by element in the order of the structure's list, and are given only where an element's atoms differ by 0.05 e or more.", "A Bader charge is not an oxidation state: in a salt it's usually smaller, and in an alloy it also counts how the atoms share the space.", "Our own script averages the atoms' charges, and gives any maximum of the density on a bond between two like atoms of a non-metal or metalloid to those atoms.", "Electrons between the atoms, as in an electride, count as an atom's unless the density has a maximum there.", "The values leave out spin–orbit coupling."], "structure": {"cell": {"a": 16.833, "b": 4.708, "c": 7.007, "beta": 101.44}, "sites": [["Ba", "4i", 0.1466, 0, 0.8165], ["Ba", "4i", 0.4202, 0, 0.7436], ["Ir", "2a", 0, 0, 0], ["Ag", "4i", 0.2402, 0, 0.3803]], "relaxed_in": "r²SCAN", "starting_structure": "a calculated one from the Alexandria database"}, "values": {"mean_charges_e": {"Ba": 0.95, "Ir": -1.95, "Ag": -0.93}, "charges_of_unlike_sites_e": {"Ba1": 0.99, "Ba2": 0.91}, "mean_basin_volumes_Å3": {"Ba": 38.2, "Ir": 43.2, "Ag": 38.1}}, "ground_state": {"method": "r²SCAN", "program": "our DFT code", "energy_above_hull_meV_per_atom": 43, "magnetic_order": "none"}, "run_times": {"this_property": ["Our DFT code, r²SCAN single point with Bader charges (7 atoms, 360 k-points): 9 s on 16 vCPUs (AMD EPYC)."]}}